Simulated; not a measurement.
{"formula": "CrOCl", "space_group": "Pmmn", "property": "relaxed structure and ground state", "method": {"name": "SCAN", "program": "VASP 6.6.1", "in_general": "The crystal is relaxed with density functional theory in VASP, a plane-wave PAW code, using SCAN, a meta-GGA functional, with spin. DFT starts from a learned potential's guess (PET-MAD or PET-OMat) where that lies near the starting structure, and from the starting structure too where the guess goes far. A few collinear magnetic orders are tried wherever a moment survives, and the relaxation keeps the starting symmetry unless such an order lowers it. All this is at 0 K, for perfectly ordered crystals, without zero-point energy, spin–orbit coupling, a Hubbard U or long-range dispersion forces. VASP gives the energies, forces and stresses, and our own optimiser moves the atoms and the cell, with the stress corrected for the finite cutoff."}, "caution": "Some of these results are doubtful; see the notes after them.", "structure": {"origin_choice": 2, "cell": {"a": 3.184, "b": 3.86, "c": 7.927}, "sites": [["Cr", "2a", 0.25, 0.25, 0.1058], ["O", "2b", 0.25, 0.75, 0.0523], ["Cl", "2b", 0.25, 0.75, 0.6809]], "relaxed_in": "SCAN", "starting_structure": "a calculated one from the Materials Project", "before_relaxation": {"space_group": "Pmmn", "origin_choice": 2, "cell": {"a": 3.19, "b": 3.867, "c": 7.952}, "sites": [["Cr", "2a", 0.25, 0.25, 0.106], ["O", "2b", 0.25, 0.75, 0.0522], ["Cl", "2b", 0.25, 0.75, 0.6814]]}}, "values": {"volume_Å3_per_atom": 16.24, "density_g_per_cm3": 3.53, "formation_energy_eV_per_atom": -2.089, "band_gap_eV": 2.1, "least_direct_gap_eV": 2.26, "magnetic_order": "ferromagnetic", "net_spin_moment_μB_per_formula_unit": 3.0, "largest_atomic_spin_moment_μB": 2.42}, "notes_on_the_results": {"notes": ["Relaxed CrOCl: space group Pmmn, 6 atoms in the primitive cell, 16.24 Å³ per atom, 3.53 g/cm³", "Neighbours: Cr has 4 O (2 at 1.98 and 2 at 2.03 Å) and 2 Cl at 2.32 Å [CrO₄Cl₂ octahedron, angles 82 to 104°]. O has 4 Cr (2 at 1.98 and 2 at 2.03 Å). Cl has 2 Cr at 2.32 Å (87° apart). The shortest Cr–Cr distance is 3.01 Å.", "The strongest bonds, judged by their lengths, form layers, and the shortest contact between those is Cl–Cl at 3.81 Å.", "Formation energy: −2.089 eV per atom, from antiferromagnetic bcc Cr (space group Im-3m), O₂ molecules and Cl₂ molecules.", "Magnetism: undecided, since the lowest states are too close to rank with confidence. One has opposed spins and no net moment, and the results here are for another, which is ferromagnetic, with a net moment of 3.00 μB per formula unit (μ₀M = 0.718 T). The pairs that O bridges at over 140° are Cr–O–Cr at 3.86 Å (155°). The moments within atomic spheres, whose radii are about 0.4 of each atom's shortest bond and so grow with it, are Cr 2.42, O 0.04 μB.", "No state is clearly lower than this one, of those found from ten collinear starts. On the structure relaxed from parallel spins, rougher runs with fewer k-points give the states these energies in meV per Cr, by the share of Cr–Cr pairs that are opposed: none at 3.01 Å, none at 3.86 Å and all at 6.75 Å, −0.6; parallel, 0; 1/4 at 3.01 Å, none at 3.86 Å and 1/4 at 6.75 Å, +0.2; all at 3.01 Å, none at 3.86 Å and none at 6.75 Å, +3.2; half at 3.01 Å, all at 3.86 Å and half at 6.75 Å, +13.4. With each relaxed and with the full k-points, the best other state lies 0.1 meV per Cr lower. That is within these runs' error, and here parallel spins are shown. The gap depends on the order: in SCAN and on the same k-points, the other state, with opposed spins and no net moment, has a gap that is 0.08 eV wider. In the rougher runs, an opposed order at +3.3 meV per Cr has a gap in SCAN that is 0.52 eV wider than parallel spins'. The list leaves out further states, from +3.3 up.", "Band gap (SCAN): 2.10 eV, indirect, from the zone-boundary point k = (0, 0, 0.5) to a point near k = (0.3, 0, 0.5). Both edges belong to the majority spin. The least direct gap within one spin is 2.26 eV, at the zone-boundary point k = (0, 0, 0.5). Here k is in the reciprocal axes of the conventional cell."]}, "run_times": {"this_calculation": ["VASP, SCAN single point, 11 runs (light settings): from 2.5 min (6 atoms, 48 k-points) to 7.2 min (12 atoms, 24 k-points, spin-polarised) on 4 vCPUs (AMD EPYC), summing to 51 min.", "VASP, SCAN single point, 2 runs (24 atoms, spin-polarised, light settings): 5.3 min (16 k-points) and 5.7 min (12 k-points) on 16 vCPUs (AMD EPYC).", "The learned potential PET-OMat, finite-difference Hessian to precondition DFT's relaxation, 6 runs: from 9 s to 14 s (both of those: 6 atoms) on 4 vCPUs (Intel Xeon), summing to 61 s.", "VASP, SCAN relaxation, 6 runs (spin-polarised): from 6.1 min (6 atoms, 48 k-points, 4 steps) to 19 min (12 atoms, 96 k-points, 4 steps) on 16 vCPUs, summing to 65 min.", "VASP, SCAN single point with band energies (6 atoms, 192 k-points, bands at 132 k-points, spin-polarised): 6.2 min on 16 vCPUs (AMD EPYC).", "Together these used 25 vCPU-hours."]}}